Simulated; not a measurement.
{"formula": "TaNb4Sn", "space_group": "C2/m", "property": "plasma frequency and Fermi velocity", "method": {"name": "r²SCAN", "program": "The DFT code and BoltzTraP2 26.3.1", "known_error": "In our tests on 28 metals, its plasma frequencies missed the measured ones by 13% in the median and were mostly too high, most of all in the magnets Fe and FeSn, at 1.7 and 2.6 times the measured."}, "notes": ["BoltzTraP2 interpolated the bands from 3851 irreducible k-points. The sums over the Fermi surface are at 300 K, without spin–orbit coupling. The plasma frequency is Drude's, unscreened. All electrons are taken to have one mean free path λ, which isn't calculated. Correlations that make electrons heavier are left out."], "values": {"plasma_frequency_eV": 3.91, "rms_fermi_velocity_1e5_m_per_s": 3.25, "resistivity_times_mean_free_path_1e-16_ohm_m2": 11.5, "lowest_plasma_frequency_eV": 2.95, "highest_plasma_frequency_eV": 4.6, "resistivity_times_mean_free_path_along_best_axis_1e-16_ohm_m2": 8.22, "resistivity_times_mean_free_path_along_worst_axis_1e-16_ohm_m2": 18.6}, "structure": {"cell": {"a": 10.142, "b": 3.467, "c": 6.654, "beta": 106.94}, "sites": [["Ta", "2a", 0, 0, 0], ["Nb", "4i", 0.3234, 0, 0.677], ["Nb", "4i", 0.3356, 0, 0.164], ["Sn", "2c", 0, 0, 0.5]], "relaxed_in": "r²SCAN", "starting_structure": "a calculated one from the Alexandria database"}, "ground_state": {"method": "r²SCAN", "program": "dft", "energy_above_hull_meV_per_atom": 118, "magnetic_order": "none"}, "notes_on_the_results": {"notes": ["The plasma frequency is 4.60 eV along b, 3.98 at 17° from [10−1] and 2.95 at 7° from [101], with a root mean square of 3.91. On their own k-mesh, these sums have 1.03 states per eV and atom at the Fermi level.", "The resistivity times λ is 8.22 × 10⁻¹⁶ Ω m² along b, 11.6 at 19° from [10−1] and 18.6 at 5° from [101], with a harmonic mean of 11.5."]}, "run_times": {"this_property": ["r²SCAN single point with band energies, 8 runs (6 atoms, 480 k-points): from 6 s (bands at 320 k-points) to 39 s (bands at 1,925 k-points) on 16 vCPUs, summing to 2.8 min.", "BoltzTraP2, band interpolation and Boltzmann transport, 3 runs (6 atoms, 7 bands): from 4 s (218 irreducible k-points) to 10 s (1,418 irreducible k-points) on 4 vCPUs (Intel Xeon), summing to 18 s.", "BoltzTraP2, band interpolation and Boltzmann transport (6 atoms, 7 bands, 3,851 irreducible k-points): 37 s on 32 vCPUs (Intel Xeon).", "Together these used 66 vCPU-minutes."]}}